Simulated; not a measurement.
{"formula": "YFe6Zn6", "space_group": "Immm", "property": "magnetic ground state among collinear orders", "method": {"name": "r²SCAN", "program": "dft", "known_error": "On metals of V to Ni other than oxides and halides in our tests, it told rightly whether a magnet has a net moment or is an antiferromagnet in 82 of 96, made strong magnets' net moments 14% too large on average, and gave moments to 13 of 22 that have no magnetic order. Its competing phases and elements may have used any of our builds. Put on one zero, their energies agreed within 0.13 meV per atom in nine of ten, but about one magnetic run in fifty ended in another state."}, "notes": ["The moments are spins alone, and a site's is that within a sphere whose radius is about 0.4 of its atom's shortest bond.", "A label such as Fe1 counts that element's sites, in the structure's order.", "r²SCAN puts the magnetic metals Cr, Fe and Co too low in energy beside many of their compounds, so one that has been made can seem unstable, most of all where that element is among its competing phases.", "Plain r²SCAN's moments in the antiferromagnetic metals that we tested were about right where the measured ones are large, but 1 to 2 μB too high where those are about 2 μB or less. Plain r²SCAN also gives moments, small or large, to many metals that have no magnetic order."], "caution": "Some of these results are doubtful; see the notes after them.", "values": {"magnetic_order": "antiferromagnetic", "kind_of_order_is_decided_in_this_method": true, "net_moment_μB_per_formula_unit": 0.0, "site_moments_μB": {"Fe1": [2.79, -2.79], "Fe2": [2.68, -2.68], "Zn3": [0.06, -0.06]}, "list_of_orders": [{"order": "the ground state's order (spins opposed in none of the Fe2–Fe2 pairs at 2.46 Å, none of the Fe1–Fe2 pairs at 2.48 Å, all of the Fe1–Fe1 pairs at 3.93 Å and all of the Fe2–Fe2 pairs at 4.36 Å)", "energy_meV_per_magnetic_atom": -1.4}, {"order": "parallel spins", "energy_meV_per_magnetic_atom": 0}, {"order": "spins opposed in none of the Fe2–Fe2 pairs at 2.46 Å, half of the Fe1–Fe2 pairs at 2.48 Å, none of the Fe1–Fe1 pairs at 3.93 Å and none of the Fe2–Fe2 pairs at 4.36 Å", "energy_meV_per_magnetic_atom": 75}, {"order": "spins opposed in all of the Fe2–Fe2 pairs at 2.46 Å, half of the Fe1–Fe2 pairs at 2.48 Å, none of the Fe1–Fe1 pairs at 3.93 Å and none of the Fe2–Fe2 pairs at 4.36 Å", "energy_meV_per_magnetic_atom": 192}]}, "structure": {"cell": {"a": 4.944, "b": 8.61, "c": 8.709}, "sites": [["Y", "2a", 0, 0, 0], ["Fe", "4j", 0.5, 0, 0.2315], ["Fe", "8k", 0.25, 0.25, 0.25], ["Zn", "4g", 0, 0.3506, 0], ["Zn", "4h", 0, 0.2935, 0.5], ["Zn", "4i", 0, 0, 0.3447]], "relaxed_in": "r²SCAN", "starting_structure": "a calculated one from the Alexandria database"}, "ground_state": {"method": "r²SCAN", "program": "dft", "energy_above_hull_meV_per_atom": 146}, "notes_on_the_results": {"notes": ["By their coarse meshes of k-points, the list's energies can be several meV off.", "Spins are parallel out to 2.49 Å, and opposed in all of the Fe1–Fe1 pairs at 4.03 Å and in none of the Fe1–Fe2 pairs at 4.29 Å. The spins form alternating (001) layers, 4.4 Å apart.", "This is the lowest state found from 19 collinear starts. The list's distances and energies, per Fe, are from rougher runs with fewer k-points, on the structure relaxed from parallel spins. With the two compared states relaxed and with the full k-points, this state lies 4.6 meV per Fe below parallel spins. The list leaves out further states, from +84 up."]}}